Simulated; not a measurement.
{"formula": "Pt5AgZn6", "space_group": "Cmmm", "property": "electric field gradients and quadrupole couplings", "method": {"name": "r²SCAN", "program": "dft", "known_error": "These runs use's own PAW data, which differ from the ground state's."}, "notes": ["The gradients are for atoms at rest. Vzz is the tensor's principal value of largest size. A coupling is the size of eQVzz/h, for the isotope's tabulated quadrupole moment Q (Stone, IAEA, INDC(NDS)-0833, 2021). A site's number counts its element's sites in the structure's order.", "Spin–orbit coupling is left out, which can move the gradients at and beside Pt. In our tests it moved some heavy elements' by next to nothing, and Bi's in Bi₂Se₃ by over half."], "caution": "Some of these results are doubtful; see the notes after them.", "values": {"sites": {"Pt1": {"Vzz_1e21_V_per_m2": 18.7, "asymmetry": 0.06, "Vzz_axis": "along c"}, "Pt2": {"Vzz_1e21_V_per_m2": 18.3, "asymmetry": 0.05, "Vzz_axis": "along c"}, "Pt3": {"Vzz_1e21_V_per_m2": 12.9, "asymmetry": 0.03, "Vzz_axis": "along c"}, "Ag": {"Vzz_1e21_V_per_m2": 9.23, "asymmetry": 0.12}, "Zn1": {"Vzz_1e21_V_per_m2": 2.47, "asymmetry": 0.94, "isotope": "67Zn", "quadrupole_coupling_size_MHz": 7.28, "highest_NQR_line_MHz": 1.95}, "Zn2": {"Vzz_1e21_V_per_m2": -2.47, "asymmetry": 0.55, "isotope": "67Zn", "quadrupole_coupling_size_MHz": 7.29, "highest_NQR_line_MHz": 2.08}}}, "structure": {"cell": {"a": 4.029, "b": 12.069, "c": 7.08}, "sites": [["Pt", "2a", 0, 0, 0], ["Pt", "4i", 0, 0.334, 0], ["Pt", "4j", 0, 0.3346, 0.5], ["Ag", "2d", 0, 0, 0.5], ["Zn", "4l", 0, 0.5, 0.2436], ["Zn", "8n", 0, 0.1696, 0.2465]], "relaxed_in": "r²SCAN", "starting_structure": "a calculated one from the Alexandria database"}, "ground_state": {"method": "r²SCAN", "program": "dft", "energy_above_hull_meV_per_atom": 18, "magnetic_order": "none"}, "notes_on_the_results": {"notes": ["By Löwdin's projections in the DFT code, Pt1's d orbitals hold 9.30 electrons, and dxy + dx²−y² − (dxz + dyz)/2 − dz² is −0.08, with z along the axis of Vzz; Pt2's d orbitals hold 9.31 electrons, and dxy + dx²−y² − (dxz + dyz)/2 − dz² is −0.07, with z along the axis of Vzz; Pt3's d orbitals hold 9.36 electrons, and dxy + dx²−y² − (dxz + dyz)/2 − dz² is −0.02, with z along the axis of Vzz. These counts move charge from anions to cations, so they compare only between sites with like neighbours, and to about 0.03 electron. A positive imbalance makes Vzz more positive, but uneven p orbitals, which aren't counted, often outweigh it.", "The gradient at Pt1, Pt2 and Pt3 is what is left of large parts that cancel.", "At Ag, Zn1 and Zn2, a coarser mesh of k-points may change the gradient by up to a quarter, or by 0.04 × 10²¹ V/m² where it is small.", "We haven't compared a gradient at Pt1, Pt2 and Pt3 with measurement, so the known error doesn't cover it.", "Where the asymmetry is near 1, Vzz's sign and axis say little."]}, "run_times": {"this_property": ["r²SCAN single point with electric field gradients (12 atoms, 1,120 k-points): 47 s on 4 vCPUs (Intel Xeon).", "r²SCAN single point with electric field gradients on a coarser k-mesh as a check (12 atoms, 480 k-points): 30 s on 4 vCPUs (Intel Xeon).", "r²SCAN single point (12 atoms, 480 k-points): 51 s on 4 vCPUs (AMD EPYC).", "Together these used 8.5 vCPU-minutes."]}}